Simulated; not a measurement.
{"formula": "CsBi4Te6", "space_group": "C2/m", "property": "relaxed structure and ground state", "method": {"name": "vdW-DF-cx", "program": "VASP 6.6.1", "in_general": "The crystal is relaxed with density functional theory in VASP, a plane-wave PAW code, using vdW-DF-cx, a nonlocal van der Waals functional, with spin. DFT starts from a learned potential's guess (PET-MAD or PET-OMat) where that lies near the starting structure, and from the starting structure too where the guess goes far. A few collinear magnetic orders are tried wherever a moment survives, and the relaxation keeps the starting symmetry unless such an order lowers it. All this is at 0 K, for perfectly ordered crystals, without zero-point energy, spin–orbit coupling or a Hubbard U. VASP gives the energies, forces and stresses, and our own optimiser moves the atoms and the cell, with the stress corrected for the finite cutoff.", "caveats": ["Spin–orbit coupling, which is left out, may narrow or close this gap. In our tests on 266 insulators with bismuth, pooled over methods from PBE and r²SCAN to hybrids and G₀W₀, it took 0.45 eV off the gap in the median, and up to 1.7."]}, "structure": {"cell": {"a": 51.653, "b": 4.382, "c": 14.398, "beta": 101.51}, "sites": [["Cs", "4i", 0.054, 0, 0.0094], ["Cs", "4i", 0.3132, 0, 0.9839], ["Bi", "4i", 0.0149, 0, 0.2911], ["Bi", "4i", 0.04, 0, 0.6361], ["Bi", "4i", 0.1359, 0, 0.2496], ["Bi", "4i", 0.1631, 0, 0.5913], ["Bi", "4i", 0.2641, 0, 0.2415], ["Bi", "4i", 0.2877, 0, 0.589], ["Bi", "4i", 0.385, 0, 0.2233], ["Bi", "4i", 0.4108, 0, 0.5625], ["Te", "4i", 0.0798, 0, 0.2844], ["Te", "4i", 0.1046, 0, 0.6009], ["Te", "4i", 0.1241, 0, 0.922], ["Te", "4i", 0.2018, 0, 0.2555], ["Te", "4i", 0.2251, 0, 0.5766], ["Te", "4i", 0.2394, 0, 0.9027], ["Te", "4i", 0.3241, 0, 0.2569], ["Te", "4i", 0.3469, 0, 0.5737], ["Te", "4i", 0.3783, 0, 0.8934], ["Te", "4i", 0.4424, 0, 0.2177], ["Te", "4i", 0.4676, 0, 0.5371], ["Te", "4i", 0.4927, 0, 0.8573]], "relaxed_in": "vdW-DF-cx", "starting_structure": "a measured one from the Crystallography Open Database", "before_relaxation": {"space_group": "C2/m", "cell": {"a": 51.68, "b": 4.385, "c": 14.458, "beta": 101.48}, "sites": [["Cs", "4i", 0.0544, 0, 0.0091], ["Cs", "4i", 0.313, 0, 0.984], ["Bi", "4i", 0.015, 0, 0.2875], ["Bi", "4i", 0.0395, 0, 0.636], ["Bi", "4i", 0.1362, 0, 0.2502], ["Bi", "4i", 0.1627, 0, 0.5917], ["Bi", "4i", 0.2647, 0, 0.2411], ["Bi", "4i", 0.2876, 0, 0.5888], ["Bi", "4i", 0.3856, 0, 0.2222], ["Bi", "4i", 0.4115, 0, 0.5632], ["Te", "4i", 0.0799, 0, 0.2845], ["Te", "4i", 0.1043, 0, 0.6001], ["Te", "4i", 0.1235, 0, 0.921], ["Te", "4i", 0.202, 0, 0.2563], ["Te", "4i", 0.2249, 0, 0.5766], ["Te", "4i", 0.2396, 0, 0.9015], ["Te", "4i", 0.3245, 0, 0.2572], ["Te", "4i", 0.3467, 0, 0.5726], ["Te", "4i", 0.3772, 0, 0.891], ["Te", "4i", 0.4426, 0, 0.2194], ["Te", "4i", 0.4678, 0, 0.5388], ["Te", "4i", 0.4924, 0, 0.8594]]}}, "values": {"volume_Å3_per_atom": 36.29, "density_g_per_cm3": 7.22, "formation_energy_eV_per_atom": -0.365, "band_gap_eV": 0.32, "least_direct_gap_eV": 0.38, "magnetic_order": "none"}, "measured": ["Measured at an unlisted temperature: a = 51.680 Å, b = 4.385 Å, c = 14.458 Å and β = 101.48° (Lin et al., Dalton Transactions, 2016; COD 7039715). The relaxed volume is 0.6% smaller. In the measured cell, the relaxed fractional coordinates put every atom within 0.06 Å of its measured place."], "notes_on_the_results": {"notes": ["Relaxed CsBi₄Te₆: space group C2/m, 44 atoms in the primitive cell, 36.29 Å³ per atom, 7.22 g/cm³", "Neighbours: Cs1 has 10 Te at 3.92 to 4.13 Å. Cs2 has 9 Te at 3.76 to 4.08 Å. Bi1 and Bi2 have 5 Te at 3.03 to 3.47 Å and 1 Bi at 3.21 Å. Bi3 and Bi5 have 6 Te at 3.00 to 3.38 Å [BiTe₆ octahedron, uneven bonds, angles 81 to 97°]. Bi4, Bi6, Bi7 and Bi8 have 6 Te at 2.98 to 3.34 Å [BiTe₆ octahedron, uneven bonds, angles 83 to 95°]. Te1 and Te7 have 4 Bi at 3.04 to 3.37 Å and 1 Cs at 3.86 to 3.92 Å. Te2, Te5 and Te8 have 6 Bi at 3.05 to 3.47 Å. Te3 and Te9 have 2 Bi at 3.00 Å (94° apart), 2 Te at 3.47 Å and 3 Cs at 3.84 to 4.13 Å. Te4 has 4 Bi (2 at 3.10, 1 at 3.27 and 1 at 3.38 Å) and 2 Cs at 4.03 Å. Te6 has 2 Bi at 3.00 Å (94° apart) and 3 Cs (1 at 3.76 and 2 at 4.08 Å). Te10 has 3 Bi (1 at 2.98 and 2 at 3.05 Å) and 2 Cs at 3.97 Å. Te11 has 5 Bi (1 at 3.03, 2 at 3.28 and 2 at 3.29 Å). Te12 has 2 Bi at 3.03 Å (93° apart) and 4 Cs (2 at 4.02 and 2 at 4.11 Å).", "DFT ends in this structure both from the starting structure and from a learned potential's guess.", "Formation energy: −0.365 eV per atom, from bcc Cs (space group Im-3m), rhombohedral Bi (space group R-3m) and trigonal Te (space group P3_121).", "Magnetism: no moments survive from a start with parallel spins.", "Band gap (vdW-DF-cx): 0.32 eV, indirect, from Γ to a point near k = (0.17, 0, −0.18). At their nearest, the two edges' k-points lie 0.08 Å⁻¹ apart. The least direct gap is 0.38 eV, at a point near k = (0.52, 0, −0.05). Spin–orbit coupling, which is left out, may narrow or close this gap. In our tests on 266 insulators with bismuth, pooled over methods from PBE and r²SCAN to hybrids and G₀W₀, it took 0.45 eV off the gap in the median, and up to 1.7. Here k is in the reciprocal axes of the conventional cell."]}, "run_times": {"this_calculation": ["The learned potential PET-MAD, first guess at the structure, which DFT may not use (44 atoms): 12 s on 4 vCPUs (AMD EPYC).", "VASP, vdW-DF-cx single point, 2 runs (44 atoms, 10 k-points, spin-polarised, light settings): 14 to 15 min each on 32 vCPUs.", "The learned potential PET-OMat, finite-difference Hessian to precondition DFT's relaxation, 3 runs (44 atoms): 15 to 17 s each on 4 vCPUs, summing to 48 s.", "VASP, vdW-DF-cx relaxation, 3 runs (44 atoms): from 44 min (10 k-points, 3 steps) to 2.7 h (20 k-points, 8 steps) on 32 vCPUs, summing to 5.6 h.", "VASP, vdW-DF-cx single point with band energies (44 atoms, 40 k-points, bands at 113 k-points): 2.8 h on 32 vCPUs (Intel Xeon).", "Together these used 282 vCPU-hours."]}}